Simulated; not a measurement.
{"formula": "Ba2F5", "space_group": "Ibam", "property": "relaxed structure and formation energy", "method": {"name": "r²SCAN", "program": "dft", "known_error": "On oxides and halides in our tests, it missed measured formation enthalpies by 0.07 eV per atom and volumes by 1% on average. Its competing phases and elements may have used one too. Put on one zero, their energies agreed within 0.13 meV per atom in nine of ten, but about one magnetic run in fifty ended in another state."}, "notes": ["A learned potential took the relaxation's first steps, and DFT finished it. No distortion of lower symmetry was looked for, except any that an order of spins or orbitals brings, so the crystal may be unstable against one.", "The hull is built from a list of measured and predicted phases of these elements, in the same method. Most of those were relaxed by a learned potential and then loosely by DFT, which in a few left the potential's cell as it was.", "The states at the Fermi level are averaged over about 0.1 eV.", "A label such as F1 counts that element's sites, in the structure's order.", "The formation energy is relative to bcc Ba and F₂ molecules.", "Our list of phases has no other structure of this formula, so none was compared.", "Without a U, r²SCAN can turn an insulating oxide or halide with moments into a metal.", "r²SCAN can give a metal moments that are too large, or that the real one lacks, and can choose the wrong order."], "caution": "Some of these results are doubtful; see the notes after them.", "values": {"formation_energy_eV_per_atom": -3.574, "energy_above_hull_meV_per_atom": 19, "cohesive_energy_eV_per_atom": 4.78, "band_gap_eV": 0.0, "states_at_fermi_level_per_eV_per_atom": 0.13, "unenhanced_sommerfeld_coefficient_mJ_per_K2_per_mol_of_atoms": 0.31, "density_g_per_cm3": 5.18, "volume_Å3_per_atom": 16.94, "magnetic_order": "ferromagnetic", "kind_of_order_is_decided_in_this_method": false, "net_moment_μB_per_formula_unit": 1.0, "dimensions_of_bonding": 3, "is_polar": false, "nearest_neighbours_Å": {"F–F": 2.46, "Ba–F": 2.61}, "neighbours": {"Ba": "10 F at 2.61 to 2.85 Å", "F1": "2 F at 2.46 Å (180° apart) and 4 Ba at 2.77 Å", "F2": "2 F at 2.46 Å (180° apart) and 4 Ba (2 at 2.78 and 2 at 2.85 Å)", "F3": "4 Ba (2 at 2.61, 1 at 2.68 and 1 at 2.72 Å)"}, "lowest_mixture_of_other_formulas": [{"formula": "BaF2", "space_group": "Fm-3m", "share_of_atoms": 0.857, "formation_energy_eV_per_atom": -4.183, "structure_is_from": "the Materials Project"}, {"formula": "F2", "space_group": "C2/c", "share_of_atoms": 0.143, "formation_energy_eV_per_atom": -0.048, "structure_is_from": "the Materials Project"}], "energy_above_that_mixture_meV_per_atom": 19}, "structure": {"cell": {"a": 6.994, "b": 13.759, "c": 4.93}, "sites": [["Ba", "8j", 0.231, 0.3824, 0], ["F", "4a", 0, 0, 0.25], ["F", "8g", 0, 0.2369, 0.25], ["F", "8j", 0.1428, 0.5748, 0]], "relaxed_in": "r²SCAN", "before_relaxation": {"source": "a calculated one from the Alexandria database", "space_group": "Ibam", "cell": {"a": 7.048, "b": 13.949, "c": 5.043}, "sites": [["Ba", "8j", 0.2335, 0.3821, 0], ["F", "4a", 0, 0, 0.25], ["F", "8g", 0, 0.2369, 0.25], ["F", "8j", 0.1414, 0.5741, 0]]}}, "notes_on_the_results": {"notes": ["The relaxed crystal is itself among the listed phases, one from Alexandria.", "The magnetic order is undecided, since the lowest states are too close to rank with confidence.", "Its electrons could fill whole bands, but these overlap the next by at least 1.05 eV."]}, "run_times": {"relaxation_and_ground_state": ["The learned potential PET-MAD, first guess at the structure, which DFT may not use (14 atoms): 14 s on 4 vCPUs (Intel Xeon).", "r²SCAN single point, 6 runs (14 atoms): from 9 s (96 k-points, light settings) to 22 s (96 k-points, spin-polarised, light settings) on 4 vCPUs (AMD EPYC), summing to 90 s.", "r²SCAN single point, 13 runs (spin-polarised): from 7 s (28 atoms, 64 k-points, light settings) to 24 s (28 atoms, 180 k-points) on 16 vCPUs (AMD EPYC), summing to 2.8 min.", "r²SCAN relaxation (14 atoms, 160 k-points, spin-polarised, 5 steps): 15 s on 16 vCPUs (AMD EPYC).", "r²SCAN single point, 4 runs (14 atoms, 96 k-points, spin-polarised, light settings): 42 to 85 s each on 4 vCPUs (AMD EPYC), summing to 3.9 min.", "r²SCAN single point, 7 runs (14 atoms, 96 k-points, spin-polarised, light settings): 13 to 63 s each on 16 vCPUs (AMD EPYC), summing to 3.1 min.", "r²SCAN single point with band energies, 2 runs (14 atoms, 360 k-points, spin-polarised): 15 s (bands at 8 k-points) and 23 s (bands at 162 k-points) on 16 vCPUs (AMD EPYC).", "Together these used 2.2 vCPU-hours."]}}